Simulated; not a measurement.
{"formula": "RaLa2Cr2TiO9", "space_group": "Cmmm", "property": "band gap", "method": {"name": "HSE06, without phonons or spin–orbit coupling, but for the values that name the coupling", "program": "dft", "known_error": "In our tests on 44 magnetic insulators of 3d metals, HSE06 missed the measured gap, mostly an edge of absorption, by 0.7 eV on average, and was usually too wide."}, "notes": ["Whether the gap is direct is judged in the zone of the magnetic cell, which is twice as large as the crystal's primitive cell and folds its bands.", "Excitations within a partly filled d shell can absorb light far below this gap.", "That is with the moments along c, and is only an estimate, since a magnet's band edges may be other states in the two methods.", "The remaining notes are on the crystal's structure and ground state.", "Nearly all the compounds of Ra from which the hull is built are copies of like elements' compounds, so a missing competing phase is likelier than usual.", "r²SCAN+U can choose the wrong magnetic order, or give one to a crystal that really has none."], "values": {"band_gap_eV": 3.45, "gap_type": "direct", "least_direct_gap_eV": 3.45, "band_gap_with_spin_orbit_eV": 3.45, "sizes_of_the_largest_moments_within_atomic_spheres_μB": {"Cr": 2.38}}, "structure": {"cell": {"a": 5.617, "b": 16.598, "c": 3.929}, "sites": [["Ra", "2a", 0, 0, 0], ["La", "4i", 0, 0.3287, 0], ["Cr", "4j", 0, 0.168, 0.5], ["Ti", "2c", 0.5, 0, 0.5], ["O", "2b", 0.5, 0, 0], ["O", "4f", 0.25, 0.25, 0.5], ["O", "4i", 0, 0.1755, 0], ["O", "8q", 0.2345, 0.4124, 0.5]], "relaxed_in": "r²SCAN+U (U = 1 eV on Cr and 1.4 eV on Ti)", "starting_structure": "a guess, made by putting other elements into another crystal's structure, with its cell estimated from like compounds, by learned potentials and a fit to DFT's volumes"}, "ground_state": {"method": "r²SCAN+U", "program": "dft", "energy_above_hull_meV_per_atom": 26, "band_gap_eV": 2.28, "band_gap_with_spin_orbit_eV": 2.28, "magnetic_order": "antiferromagnetic"}, "notes_on_the_results": {"notes": ["Spin–orbit coupling doesn't change the gap in r²SCAN+U on this structure, and so is taken not to change HSE06's."]}, "run_times": {"this_property": ["HSE06 single point with band energies (30 atoms, 15 k-points, bands at 1 k-point, spin-polarised): 42 s on 32 vCPUs (Intel Xeon)."]}}